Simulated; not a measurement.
{"formula": "FrK3S2", "space_group": "Pmc2_1", "property": "refractive index and optical absorption", "method": {"name": "r²SCAN+rVV10 by independent particles, moved to HSE06's gap, without excitons, local fields, phonons or spin–orbit coupling", "program": "dft", "known_error": "In our tests on 54 crystals with direct gaps over 1.2 eV, it missed the refractive index measured below the gap by 3% on average, while Abbe numbers were about a quarter too high, and absorption near the edge was often only half the measured."}, "notes": ["The onsets share the error of HSE06's gap. In our tests on 150 semiconductors to which it gave 1 to 4 eV, HSE06 missed the measured gap by 0.3 eV on average, and was up to about 1 eV too narrow in ionic ones.", "The remaining notes are on the crystal's structure and ground state.", "Nearly all the compounds of Fr from which the hull is built are copies of like elements' compounds, so a missing competing phase is likelier than usual.", "The gap in r²SCAN+rVV10 is typically 20 to 30% too narrow, by our tests."], "values": {"refractive_index_at_long_wavelengths": 1.9, "electronic_permittivity": 3.6, "refractive_index_at_589_nm": 1.98, "refractive_index_at_589_nm_by_polarisation": {"along a": 1.96, "along b": 1.98, "along c": 1.98}, "birefringence_at_long_wavelengths": 0.015, "birefringence_at_589_nm": 0.021, "abbe_number": 15, "onset_of_direct_absorption_at_1_per_μm_eV": 3.38, "onset_above_band_gap_eV": 0.28, "onset_of_direct_absorption_at_10_per_μm_eV": 4.24, "direct_absorption_at_589_nm_per_μm": 0, "efficiency_of_an_ideal_solar_cell_0.5_μm_thick_by_direct_absorption_percent": 1.8}, "structure": {"cell": {"a": 5.043, "b": 9.419, "c": 8.272}, "sites": [["Fr", "2a", 0, 0.0702, 0], ["K", "2a", 0, 0.3293, 0.3762], ["K", "2b", 0.5, 0.1776, 0.6724], ["K", "2b", 0.5, 0.4322, 0.0489], ["S", "2a", 0, 0.366, 0.7526], ["S", "2b", 0.5, 0.1547, 0.2879]], "relaxed_in": "r²SCAN+rVV10", "starting_structure": "a guess, made by putting other elements into another crystal's structure, with its cell estimated from like compounds, by learned potentials and a fit to DFT's volumes"}, "ground_state": {"method": "r²SCAN+rVV10", "program": "dft", "energy_above_hull_meV_per_atom": 20, "magnetic_order": "none"}, "notes_on_the_results": {"notes": ["Every transition is moved up by 0.50 eV, which makes the least direct gap 3.16 eV, as in HSE06. The band gap in HSE06 is 3.09 eV, and without phonons nothing is absorbed between the two.", "The transition across r²SCAN+rVV10's least direct gap, at Γ, is weak: its Kane energy 2|p|²/m is 0.25 eV, as a mean over polarisations (0.74 along a, 0.00 along b and 0.00 along c). The first transition at that point whose mean Kane energy is 1 eV or more lies 0.17 eV higher.", "Some polarisation reaches 1 per μm at 3.33 eV, and at 3.47 eV all of them do, a spread of 0.13 eV. By axis, it is first reached at 3.45 eV along a, 3.47 eV along b and 3.33 eV along c.", "Up to 10 eV, the mean ε₂, smoothed by 0.1 eV, has a peak of 6.3 at 5.6 eV.", "Sunlight (AM1.5G) offers 1.4 mA/cm² above the band gap of 3.09 eV, of which a film 500 nm thick on a mirror, with no reflection at its front, absorbs 0.7 by direct transitions. With only the radiative loss of a perfect absorber with that gap, a film's efficiency would be 1.8%."]}, "run_times": {"this_property": ["HSE06 single point with band energies (12 atoms, 45 k-points, bands at 7 k-points): 42 s on 32 vCPUs (Intel Xeon).", "r²SCAN+rVV10 single point with independent-particle optics, 2 runs (12 atoms, 54 k-points): 57 s (1 k-point for the optics, 28 empty bands) and 7.3 min (68 empty bands, k·p interpolation between the k-points) on 4 vCPUs (Intel Xeon).", "Together these used 56 vCPU-minutes."]}}